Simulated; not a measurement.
{"formula": "Ni2FeSe4", "space_group": "C2/m", "property": "magnetic ordering temperature, exchange couplings and magnons", "method": {"name": "r²SCAN linear response, with a classical Monte Carlo", "program": "The DFT code and UppASD 6.0.2"}, "notes": ["The spins are turned slightly, with all the electrons free to relax, and the energy is mapped on E = −Σ J e·e over pairs of unit vectors, so a positive J favours parallel spins.", "The Curie–Weiss temperature is much rougher than an ordering temperature, and can have the wrong sign where couplings compete.", "A coupling's neighbours are the number of such pairs that an atom of its first site has, on average.", "The remaining notes are on the crystal's structure and ground state.", "A real form can lie above another if it is made at high pressure or temperature. DFT can also misrank two forms, as r²SCAN puts rutile above anatase, and hcp Co above bcc.", "A non-collinear magnetic order, of which none was calculated, may be lower.", "Without a U, r²SCAN can turn an insulating sulfide or selenide with moments into a metal, as r²SCAN did GaV₄S₈ in our tests, though most such metals had no gap in HSE06 either.", "r²SCAN can give a metal moments that are too large, or that the real one lacks, and can choose the wrong order."], "caution": "The crystal's structure or ground state is in some doubt; see the notes after the results.", "structure": {"cell": {"a": 12.673, "b": 3.609, "c": 6.26, "beta": 119.18}, "sites": [["Ni", "4i", 0.2585, 0, 0.2729], ["Fe", "2a", 0, 0, 0], ["Se", "4i", 0.1265, 0, 0.4556], ["Se", "4i", 0.3645, 0, 0.0294]], "relaxed_in": "r²SCAN", "starting_structure": "a calculated one from the Materials Project"}, "values": {"curie_temperature_K": 604, "mean_field_temperature_K": 768, "curie_weiss_temperature_K": 768, "model_keeps_the_order": true, "magnon_bandwidth_meV": 156, "spin_wave_stiffness_meV_Å2": 1090, "exchange_stiffness_pJ_per_m": 6.1, "mean_spins_by_hirshfeld_partitioning_μB": {"Fe": 3.28}, "chief_couplings": [{"pair": "Fe–Fe", "distance_Å": 3.61, "neighbours": 2, "J_meV": 27.8}, {"pair": "Fe–Fe", "distance_Å": 6.26, "neighbours": 2, "J_meV": 5.9}, {"pair": "Fe–Fe", "distance_Å": 6.59, "neighbours": 4, "J_meV": 9.3}, {"pair": "Fe–Fe", "distance_Å": 6.63, "neighbours": 4, "J_meV": 16.4}, {"pair": "Fe–Fe", "distance_Å": 7.22, "neighbours": 4, "J_meV": 2.4}, {"pair": "Fe–Fe", "distance_Å": 7.22, "neighbours": 2, "J_meV": -0.2}, {"pair": "Fe–Fe", "distance_Å": 8.36, "neighbours": 4, "J_meV": 6.6}]}, "ground_state": {"method": "r²SCAN", "program": "dft", "energy_above_hull_meV_per_atom": 48, "magnetic_order": "ferrimagnetic"}, "notes_on_the_results": {"notes": ["In this calculation it is a metal. The moment on Ni (0.83 μB) counts as induced, and not as a spin. Induced moments are by Hirshfeld's partitioning. The spins of Fe are given the atoms' own moments, by Hirshfeld's partitioning, since the DFT code's figure for the moment that turns with each is much smaller, or of the other sign. The magnons depend on that choice, and are rough.", "All of one atom's couplings add up to: Fe +199 meV. The model fades them out between 12 and 24 Å, and each sum is of the faded ones, though the chief couplings are given whole.", "In the model this order is stable against every small turn, so no spiral, canting or other order lies lower.", "The magnons are from linear spin-wave theory without anisotropy. Their stiffness is the geometric mean of three principal values that run from 590 to 2200 meV Å². The stiffness is for the crystal's own net moment, which is 0.53 times the sum of the model's spins. The higher magnons would be broadened by the electrons' spin flips.", "The response is on a k-mesh of 784 points, with a smearing of 0.1 eV.", "A metal's distant couplings converge slowly. In our test on 142 metals of up to 16 atoms, by the force theorem, a k-mesh 1.5 times as fine, with the couplings faded out by 36 Å, changed the mean-field temperature by a median 1%. It changed those stiffnesses and magnon speeds that we would give as values by a median 3%, and one in ten by over 14%, and it reversed the order's stability against small turns in 9 of the metals.", "The remaining notes are on the crystal's structure and ground state.", "Another structure of this formula, one built by analogy in space group Fd-3m, lies 44 meV per atom below the crystal."]}, "run_times": {"this_property": ["r²SCAN single point (7 atoms, 120 k-points, spin-polarised, light settings): 28 s on 4 vCPUs (AMD EPYC).", "r²SCAN single point with exchange couplings (7 atoms, 784 k-points, spin-polarised): 10 min on 8 vCPUs (Intel Xeon).", "UppASD, classical Heisenberg Monte Carlo temperature scan with the model's ground state and spin waves (1 spin and 231 couplings per cell, supercells of some thousands of spins): 4.7 min on 2 vCPUs (AMD EPYC).", "Together these used 93 vCPU-minutes."]}}